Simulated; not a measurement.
{"formula": "BaIr2Si2", "space_group": "P2_1/c", "property": "electric field gradients and quadrupole couplings", "method": {"name": "r²SCAN", "program": "dft", "known_error": "These runs use's own PAW data, which differ from the ground state's."}, "notes": ["The gradients are for atoms at rest. Vzz is the tensor's principal value of largest size. A coupling is the size of eQVzz/h, for the isotope's tabulated quadrupole moment Q (Stone, IAEA, INDC(NDS)-0833, 2021). A site's number counts its element's sites in the structure's order.", "Spin–orbit coupling is left out, which can move the gradients at and beside Ir. In our tests it moved some heavy elements' by next to nothing, and Bi's in Bi₂Se₃ by over half."], "caution": "Some of these results are doubtful; see the notes after them.", "values": {"sites": {"Ba": {"Vzz_1e21_V_per_m2": 7.56, "asymmetry": 0.97, "isotope": "137Ba", "quadrupole_coupling_size_MHz": 43.1, "highest_NQR_line_MHz": 24.7}, "Ir1": {"Vzz_1e21_V_per_m2": 34.4, "asymmetry": 0.4, "Vzz_axis": "at 72° to its shortest bond (to Si)", "isotope": "191Ir", "quadrupole_coupling_size_MHz": 678, "highest_NQR_line_MHz": 348}, "Ir2": {"Vzz_1e21_V_per_m2": 8.59, "asymmetry": 0.27, "Vzz_axis": "at 58° to its shortest bond (to Si)", "isotope": "191Ir", "quadrupole_coupling_size_MHz": 169, "highest_NQR_line_MHz": 85.7}, "Si1": {"Vzz_1e21_V_per_m2": 3.75, "asymmetry": 1.0}, "Si2": {"Vzz_1e21_V_per_m2": 6.23, "asymmetry": 0.66}}}, "structure": {"cell": {"a": 7.922, "b": 6.726, "c": 7.725, "beta": 91.83}, "sites": [["Ba", "4e", 0.2345, 0.1175, 0.497], ["Ir", "4e", 0.1377, 0.6671, 0.6705], ["Ir", "4e", 0.3788, 0.6046, 0.3858], ["Si", "4e", 0.0736, 0.5801, 0.3718], ["Si", "4e", 0.4366, 0.6489, 0.6864]], "relaxed_in": "r²SCAN", "starting_structure": "a calculated one from the Materials Project"}, "ground_state": {"method": "r²SCAN", "program": "dft", "energy_above_hull_meV_per_atom": 0, "magnetic_order": "none"}, "notes_on_the_results": {"notes": ["By Löwdin's projections in the DFT code, Ir1's d orbitals hold 8.18 electrons, and dxy + dx²−y² − (dxz + dyz)/2 − dz² is −0.33, with z along the axis of Vzz; Ir2's d orbitals hold 8.11 electrons, and dxy + dx²−y² − (dxz + dyz)/2 − dz² is −0.19, with z along the axis of Vzz. These counts move charge from anions to cations, so they compare only between sites with like neighbours, and to about 0.03 electron. A positive imbalance makes Vzz more positive, but uneven p orbitals, which aren't counted, often outweigh it.", "The gradient at Ir1 and Ir2 is less sure than the known error says.", "At Ba, Si1 and Si2, a coarser mesh of k-points may change the gradient by up to a quarter, or by 0.04 × 10²¹ V/m² where it is small.", "Where the asymmetry is near 1, Vzz's sign and axis say little."]}, "run_times": {"this_property": ["r²SCAN single point with electric field gradients (20 atoms, 480 k-points): 49 s on 16 vCPUs (Intel Xeon).", "r²SCAN single point with electric field gradients on a coarser k-mesh as a check (20 atoms, 224 k-points): 2.9 min on 4 vCPUs (Intel Xeon).", "r²SCAN single point (20 atoms, 224 k-points): 20 s on 16 vCPUs (AMD EPYC).", "Together these used 30 vCPU-minutes."]}}